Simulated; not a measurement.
{"formula": "Y2Cr4Ga3C3", "space_group": "C2/c", "property": "Bader charges", "method": {"name": "r²SCAN, with Bader's analysis of the density", "program": "our DFT code", "known_error": "In our tests on over 100 crystals, our DFT code's and VASP's mean charges of an element differed by 0.01 e in the median, and by about 0.3 e at most, in perchlorates, where our DFT code's match a calculation with all the electrons."}, "notes": ["Sites are numbered by element in the order of the structure's list, and are given only where an element's atoms differ by 0.05 e or more.", "A Bader charge is not an oxidation state: in a salt it's usually smaller, and in an alloy it also counts how the atoms share the space.", "Our own script averages the atoms' charges, and gives any maximum of the density on a bond between two like atoms of a non-metal or metalloid to those atoms.", "Electrons between the atoms, as in an electride, count as an atom's unless the density has a maximum there.", "The remaining notes are on the crystal's structure and ground state.", "r²SCAN can give a metal moments that are too large, or that the real one lacks, and can choose the wrong order."], "structure": {"cell": {"a": 9.259, "b": 5.351, "c": 13.498, "beta": 103.08}, "sites": [["Y", "8f", 0.0401, 0.0792, 0.8818], ["Cr", "8f", 0.1078, 0.4052, 0.0739], ["Cr", "8f", 0.2314, 0.4226, 0.4263], ["Ga", "4e", 0, 0.4293, 0.25], ["Ga", "8f", 0.2457, 0.1629, 0.2509], ["C", "4c", 0.25, 0.25, 0], ["C", "8f", 0.0897, 0.2694, 0.4999]], "relaxed_in": "r²SCAN", "starting_structure": "a calculated one from the Open Quantum Materials Database"}, "values": {"mean_charges_e": {"Y": 1.67, "Cr": 0.95, "Ga": -0.72, "C": -1.67}, "charges_of_unlike_sites_e": {"C1": -1.7, "C2": -1.65}, "mean_basin_volumes_Å3": {"Y": 13.9, "Cr": 10.5, "Ga": 19.4, "C": 11.7}}, "ground_state": {"method": "r²SCAN", "program": "our DFT code", "energy_above_hull_meV_per_atom": 0, "magnetic_order": "antiferromagnetic"}, "run_times": {"this_property": ["Our DFT code, r²SCAN single point with Bader charges (24 atoms, 300 k-points, spin-polarised): 3.1 min on 16 vCPUs (AMD EPYC)."]}}